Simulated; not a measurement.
{"formula": "Sc2PtGe2", "space_group": "P4/mbm", "property": "band gap", "method": {"name": "HSE06, without phonons or spin–orbit coupling", "program": "dft", "known_error": "In our tests HSE06 closed several narrow gaps, of up to 0.3 eV, and an optical one of 0.75 eV. A zero can also be false where the real crystal has a lower symmetry."}, "structure": {"cell": {"a": 6.485, "c": 4.202}, "sites": [["Sc", "4g", 0.1702, 0.6702, 0], ["Pt", "2b", 0, 0, 0.5], ["Ge", "4h", 0.3625, 0.8625, 0.5]], "relaxed_in": "r²SCAN", "starting_structure": "a calculated one from the Alexandria database"}, "values": {"band_gap_eV": 0.0, "band_gap_with_spin_orbit_eV": null}, "ground_state": {"method": "r²SCAN", "program": "dft", "energy_above_hull_meV_per_atom": 32, "band_gap_eV": 0.0, "band_gap_with_spin_orbit_eV": 0.0, "magnetic_order": "none"}, "notes_on_the_results": {"notes": ["HSE06 with spin–orbit coupling wasn't run, since so plain a metal would have no gap with it either."]}, "run_times": {"this_property": ["HSE06 single point with band energies (10 atoms, 108 k-points, bands at 9 k-points): 31 s on 16 vCPUs (AMD EPYC)."]}}